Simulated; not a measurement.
{"formula": "NiPd4Pt4", "space_group": "I4/mmm", "property": "magnetic ground state among collinear orders", "method": {"name": "r²SCAN", "program": "dft", "known_error": "On metals of V to Ni other than oxides and halides in our tests, it told rightly whether a magnet has a net moment or is an antiferromagnet in 82 of 96, made strong magnets' net moments 14% too large on average, and gave moments to 13 of 22 that have no magnetic order. Its competing phases and elements may have used any of our builds. Put on one zero, their energies agreed within 0.13 meV per atom in nine of ten, but about one magnetic run in fifty ended in another state."}, "notes": ["The moments are spins alone, and a site's is that within a sphere whose radius is about 0.4 of its atom's shortest bond.", "The values with spin–orbit coupling rest on a further run, with no atom moved and the spins started along c. All the others leave it out.", "Moments that are too large can reverse the polarisation's sign, as they do in iron.", "In our tests r²SCAN made most magnetic metals' net moments too large, a few by over half. A weak moment can be several times too large, and even a large one may not be real."], "caution": "Some of these results are doubtful; see the notes after them.", "structure": {"cell": {"a": 8.269, "c": 3.874}, "sites": [["Ni", "2a", 0, 0, 0], ["Pd", "8i", 0.3301, 0, 0], ["Pt", "8h", 0.3372, 0.3372, 0]], "relaxed_in": "r²SCAN", "starting_structure": "a calculated one from the Alexandria database"}, "values": {"magnetic_order": "ferromagnetic", "kind_of_order_is_decided_in_this_method": false, "net_moment_μB_per_formula_unit": 4.31, "magnetisation_T": 0.38, "site_moments_μB": {"Ni": 1.14, "Pd": 0.37, "Pt": 0.47}, "spin_polarisation_at_fermi_level_percent": -49, "with_spin_orbit": {"sizes_of_spin_moments_μB": {"Ni": 1.04, "Pd": 0.2, "Pt": 0.3}, "net_spin_moment_μB_per_formula_unit": 2.86}, "without_it_on_the_same_k_points": {"sizes_of_spin_moments_μB": {"Ni": 1.09, "Pd": 0.26, "Pt": 0.36}, "net_spin_moment_μB_per_formula_unit": 3.37}, "list_of_orders": [{"order": "parallel spins", "energy_meV_per_magnetic_atom": 0}, {"order": "spins opposed in all of the Ni–Ni pairs at 3.87 Å and half at 6.16 Å (no moment on Pt)", "energy_meV_per_magnetic_atom": 1.3}, {"order": "spins opposed in half of the Pt–Pt pairs at 2.81 Å, none of the Ni–Ni pairs at 3.87 Å, half of the Pt–Pt pairs at 5.58 Å and half of the Ni–Ni pairs at 6.16 Å (0.2 μB on Pt)", "energy_meV_per_magnetic_atom": 57}]}, "ground_state": {"method": "r²SCAN", "program": "dft", "energy_above_hull_meV_per_atom": 38}, "notes_on_the_results": {"notes": ["By their coarse meshes of k-points, the list's energies can be several meV off.", "The polarisation is averaged over about 0.1 eV, and is negative since it favours the minority spin.", "The magnetic order is undecided, since the lowest states are too close to rank with confidence. One of them has opposed spins and no net moment, and the values are for another.", "This is the lowest state found from 15 collinear starts. The list's distances and energies, per Ni, are from rougher runs with fewer k-points, on the structure relaxed from parallel spins. With the two compared states relaxed and with the full k-points, the best other state lies 2.4 meV per Ni higher. Most of the moment lies outside the spheres of the atoms that count as magnetic, so these energies aren't couplings between those atoms' spins. The list leaves out further states, from +61 up."]}}